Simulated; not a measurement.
{"formula": "CaZrSi2O7", "space_group": "C2", "property": "point defect", "of": {"defect": "O vacancy", "site": ["O", "2b", 0, 0.2338, 0.5]}, "method": {"name": "r²SCAN supercell at one k-point, searched from several starting structures in PBEsol, corrected for its size, and set against HSE06's band edges", "program": "VASP 6.6.1, with our DFT code for the band edges and the permittivity, and pydefect 0.10.1 for the correction", "known_error": "Seven anion vacancies' levels were 0.6 eV from measured ones on average; formation energies were 0.5 eV off for Schottky and Frenkel pairs, nearly all in halides, and a like calculation of neutral oxygen vacancies was 0.8 eV off."}, "notes": ["The remaining notes are on the crystal's structure and ground state.", "The gap in r²SCAN is typically 20 to 30% too narrow, by our tests."], "caution": "Some of these results are doubtful; see the notes after them.", "structure": {"cell": {"a": 6.855, "b": 8.675, "c": 4.69, "beta": 101.52}, "sites": [["Ca", "2a", 0, 0, 0], ["Zr", "2a", 0, 0.6084, 0], ["Si", "4c", 0.2132, 0.2858, 0.4186], ["O", "2b", 0, 0.2338, 0.5], ["O", "4c", 0.1247, 0.7929, 0.2802], ["O", "4c", 0.1909, 0.4469, 0.2366], ["O", "4c", 0.235, 0.6464, 0.7872]], "relaxed_in": "r²SCAN", "starting_structure": "a measured one from the Crystallography Open Database"}, "values": {"host_band_gap_eV": 6.59, "stable_charges": [2, 0], "further_charges_may_be_stable": true, "transition_levels": [{"charges": "+2/0", "above_valence_band_eV": 3.98, "below_conduction_band_eV": 2.61}], "formation_energy_with_fermi_level_at_valence_band_top_eV": {"+2": -6.63, "0": 1.33}, "formation_energy_with_fermi_level_in_mid_gap_eV": -0.03, "growth_for_these_energies": {"favours_the_defect": "most", "chemical_potentials_from_elements_at_0_K_eV": {"O": -4.64}, "in_equilibrium_with": ["the phases into which the crystal would decompose, in its place", "solid ZrSiO₄ from the Materials Project", "solid ZrSi from the Materials Project"]}, "opposite_growth": {"chemical_potentials_from_elements_at_0_K_eV": {"O": -1.1}, "in_equilibrium_with": ["the phases into which the crystal would decompose, in its place", "O₂ gas at 1000 K and 1 bar"], "adds_to_formation_energy_eV": 3.54}}, "ground_state": {"method": "r²SCAN", "program": "our DFT code", "energy_above_hull_meV_per_atom": 9, "magnetic_order": "none"}, "notes_on_the_results": {"notes": ["Charges from +2 to 0 were calculated, in a supercell of 88 atoms whose images lie 10.5 Å apart. There, at one mean-value k-point, away from Γ, VASP relaxed ten defect structures with PBEsol, and then, with r²SCAN, the best at each charge that the defect held. A relaxation stops, often at its first step in the second functional, once it is predicted to gain under 4 meV more in the first or 8 meV in the second, and that gain is counted. One that runs out of steps may have up to 50 meV left. The size correction (after Kumagai and Oba) uses a static permittivity of 8.8 to 15.3 by axis. Of three sites it is on the one that is lowest at a charge of +2, by 0.68 and 2.25 eV in PBEsol. Its other charges were started only there, and on another site its levels may differ. Of the four sites that O has, only three were calculated.", "Aligned by the mean electrostatic potential, HSE06's valence-band top lies 0.82 eV below r²SCAN's, and its conduction-band bottom 0.42 eV above r²SCAN's, whose gap is 5.36 eV with the supercell's settings. Unless it is said below, a deep level stays put while those edges move, so its depth changes by that edge's shift.", "The level (+2/0) takes more than one electron at once (negative U), and there the charge +1 lies 0.98 eV higher with its electron self-trapped (and its self-interaction taken out).", "At a charge of +2, one Si atom nearby moves 1.0 Å away from the site, and then has 4 O at 1.59 to 1.77 Å, while one other Si atom moves 1.0 Å away from the site. At a charge of 0, its 2 nearest Si (at first 1.65 Å away) move about 0.3 Å inwards.", "These energies put the crystal 9 meV per atom above its competing phases of other formulas, which is within the functional's error, so it is taken as level with them, which narrows the chemical potentials' range or fixes them.", "No run was made at a negative charge, since the search stops where PBEsol shows no level of the defect's own for more electrons, so such a state isn't ruled out.", "These further numbers aren't settled. The distortion that traps the electron costs 1.22 eV, so that its light would peak at 3.74 eV.", "With the Fermi level at the valence-band top, the formation energy is −1.67 eV at a charge of +1. By these runs that charge is never stable.", "O₂ is taken as no richer than at 1000 K and 1 bar, and all else is at 0 K. With the Fermi level less than 3.31 eV above the valence-band top its energy is below zero, so it would form until it had pushed the Fermi level back.", "Only the nearest neighbours are listed, so longer bonds may be left out. HSE06 often makes so wide a gap too narrow, by a few tenths of an eV or, in the widest, by over 2 eV, so levels may lie further from one edge or both than is given, and one just inside the true gap may be missed. The edges' error also passes into the formation energies of charged states, and of those with a shallow or localised carrier."]}, "run_times": {"this_property": ["Our DFT code, r²SCAN single point (11 atoms, 75 k-points): 9 s on 4 vCPUs (AMD EPYC).", "Our DFT code, HSE06 single point with band energies (11 atoms, 36 k-points, bands at 3 k-points): 34 s on 16 vCPUs (AMD EPYC).", "Our DFT code, r²SCAN single point with band energies (11 atoms, 144 k-points, bands at 4 k-points): 11 s on 4 vCPUs (AMD EPYC).", "Our DFT code, r²SCAN DFPT Γ-point phonons, permittivity and Born charges with their ground state (11 atoms, 75 k-points, further k-points of its own for the field's response): 24 s on 16 vCPUs (AMD EPYC).", "pydefect, finite-size charge corrections, 15 runs: 2 to 6 s each on 4 vCPUs, summing to 48 s.", "Its runs, timed or not, include those on the perfect crystal, and any on an element, but not those behind its hull of competing phases."]}}